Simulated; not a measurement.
{"formula": "Rb2AlHF4", "space_group": "P4/mmm", "property": "effective masses", "method": {"name": "r²SCAN without spin–orbit coupling or phonons, as the bare bands' conductivity masses, averaged over each edge's carriers at 300 K", "program": "The DFT code and BoltzTraP2 26.3.1", "known_error": "We have no test on bands as narrow as its holes', whose masses depend strongly on the functional, and whose real carriers often hop as small polarons, while in our tests the electrons' masses of 12 semiconductors were 8% off HSE06's."}, "notes": ["A carrier's mass is the harmonic mean over directions.", "The distance to the next band is the least at one k-point, among the states within 0.1 eV of the edge.", "Values are capped at 50 mₑ. A heavier mass is only rough, and the interpolation's noise can make it far too light.", "The remaining notes are on the crystal's structure and ground state.", "The gap of a halide in r²SCAN is typically 25 to 35% too narrow, by our tests."], "structure": {"cell": {"a": 6.259, "c": 3.618}, "sites": [["Rb", "2e", 0, 0.5, 0.5], ["Al", "1a", 0, 0, 0], ["H", "1b", 0, 0, 0.5], ["F", "4j", 0.2029, 0.2029, 0]], "relaxed_in": "r²SCAN", "starting_structure": "a calculated one, made by putting other elements into a structure from the Materials Project or the Crystallography Open Database and relaxing it with the learned potential PET-OMat"}, "values": {"electron_mass_mₑ": 1.2, "electron_masses_by_direction_mₑ": {"in the ab plane": 0.98, "along c": 1.9}, "electron_density_of_states_mass_mₑ": 1.2, "effective_density_of_conduction_states_at_300_K_per_cm3": 3.4e+19, "conduction_bottom_at": "Γ", "distance_to_the_next_conduction_band_eV": 2.2, "hole_mass_mₑ": 6.9, "hole_masses_by_direction_mₑ": {"in the ab plane": "over 50", "along c": 2.4}, "hole_density_of_states_mass_mₑ": 11, "effective_density_of_valence_states_at_300_K_per_cm3": 9.6e+20, "valence_top_at": "A", "distance_to_the_next_valence_band_eV": 1.68}, "ground_state": {"method": "r²SCAN", "program": "dft", "energy_above_hull_meV_per_atom": 21, "magnetic_order": "none"}, "notes_on_the_results": {"notes": ["Holes, whose edge lies at A: 140 mₑ in the ab plane and 2.37 along c, with a harmonic mean of 6.87. Their density-of-states mass, with all bands and valleys, is 11.3 mₑ. At the edge's own wavevector, the next band lies 1.98 eV lower. Among the states within 0.1 eV of the edge, that vertical distance falls to about 1.68 eV."]}, "run_times": {"this_property": ["r²SCAN single point with band energies, 3 runs (8 atoms, 72 k-points): from 8 s (bands at 48 k-points) to 13 s (bands at 189 k-points) on 4 vCPUs (Intel Xeon), summing to 29 s.", "r²SCAN single point with band energies, 2 runs (8 atoms, 72 k-points, bands at 320 k-points): 6 to 7 s each on 16 vCPUs (Intel Xeon).", "BoltzTraP2, band interpolation and Boltzmann transport (8 atoms, 2 bands, 270 irreducible k-points): 5 s on 4 vCPUs (AMD EPYC).", "Together these used 5.7 vCPU-minutes."]}}